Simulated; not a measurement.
{"formula": "TaRh6Sn", "space_group": "P4/mmm", "property": "Mössbauer parameters", "of": {"nucleus": "119Sn"}, "method": {"name": "r²SCAN", "program": "dft", "known_error": "In our tests its isomer shifts missed 27 measured ones by 0.12 mm/s on average, and its splittings were typically a quarter off, and too large for tin(II)."}, "notes": ["The parameters are for atoms at rest. Velocities are for the γ ray of 23.87 keV. The splitting has the sign of eQVzz, for the excited level's tabulated quadrupole moment Q of −132 mb (Stone, IAEA, INDC(NDS)-0833, 2021).", "The isomer shift is against CaSnO₃ or SnO₂, from the density at the nucleus by a straight line that is fitted to the measured shifts of 27 sites. How well it ranks similar crystals hasn't been tested.", "Spin–orbit coupling is left out, which can move the gradients at and beside Ta and Sn. In our tests it moved some heavy elements' by next to nothing, and Bi's in Bi₂Se₃ by over half."], "structure": {"cell": {"a": 3.896, "c": 7.789}, "sites": [["Ta", "1a", 0, 0, 0], ["Rh", "1c", 0.5, 0.5, 0], ["Rh", "1d", 0.5, 0.5, 0.5], ["Rh", "4i", 0, 0.5, 0.2418], ["Sn", "1b", 0, 0, 0.5]], "relaxed_in": "r²SCAN", "starting_structure": "a guess, made by putting other elements into another crystal's structure, and relaxing or resizing it with learned potentials"}, "values": {"sites": {"Sn": {"isomer_shift_mm_per_s": 1.51, "quadrupole_splitting_mm_per_s": -0.24, "Vzz_1e21_V_per_m2": 2.88, "asymmetry": 0, "Vzz_axis": "along c"}}}, "ground_state": {"method": "r²SCAN", "program": "dft", "energy_above_hull_meV_per_atom": 0, "magnetic_order": "none"}, "notes_on_the_results": {"notes": ["By Löwdin's projections, Sn's valence shell holds 1.38 s and 2.66 p electrons, of which the p orbital along the axis of Vzz holds 0.89 electrons, and the two across it 0.88 each on average. These counts move charge from anions to cations, so they compare only between sites with like neighbours, and to about 0.03 electron. In our tests an imbalance of under 0.2 electron followed the gradient poorly. In a few test crystals an s electron was worth about +3.6 mm/s of shift, and a p electron −0.4."]}, "run_times": {"this_property": ["r²SCAN single point with electric field gradients (8 atoms, 3,388 k-points): 18 s on 16 vCPUs (AMD EPYC).", "r²SCAN single point with electric field gradients (8 atoms, 1,536 k-points): 26 s on 4 vCPUs (AMD EPYC).", "r²SCAN single point (8 atoms, 810 k-points): 22 s on 4 vCPUs (AMD EPYC).", "Together these used 8.0 vCPU-minutes."]}}